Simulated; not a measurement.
{"formula": "Mg2Au8Ge", "space_group": "Immm", "property": "electric field gradients and quadrupole couplings", "method": {"name": "r²SCAN", "program": "dft", "known_error": "These runs use's own PAW data, which differ from the ground state's."}, "notes": ["The gradients are for atoms at rest. Vzz is the tensor's principal value of largest size. A coupling is the size of eQVzz/h, for the isotope's tabulated quadrupole moment Q (Stone, IAEA, INDC(NDS)-0833, 2021). A site's number counts its element's sites in the structure's order.", "Spin–orbit coupling is left out, which can move the gradients at and beside Au. In our tests it moved some heavy elements' by next to nothing, and Bi's in Bi₂Se₃ by over half."], "caution": "Some of these results are doubtful; see the notes after them.", "values": {"sites": {"Mg": {"Vzz_1e21_V_per_m2": -1.02, "asymmetry": 0.06, "isotope": "25Mg", "quadrupole_coupling_size_MHz": 4.89, "highest_NQR_line_MHz": 1.47}, "Au1": {"Vzz_1e21_V_per_m2": 6.06, "asymmetry": 0.82, "Vzz_axis": "along b (towards a neighbouring Au)", "isotope": "197Au", "quadrupole_coupling_size_MHz": 80.2, "highest_NQR_line_MHz": 44.4}, "Au2": {"Vzz_1e21_V_per_m2": -5.79, "asymmetry": 0.88, "Vzz_axis": "along c", "isotope": "197Au", "quadrupole_coupling_size_MHz": 76.5, "highest_NQR_line_MHz": 42.9}, "Au3": {"Vzz_1e21_V_per_m2": 10.4, "asymmetry": 0.92, "Vzz_axis": "at 79° to its shortest bond (to Ge)", "isotope": "197Au", "quadrupole_coupling_size_MHz": 137, "highest_NQR_line_MHz": 77.8}, "Ge": {"Vzz_1e21_V_per_m2": 11.2, "asymmetry": 0.12, "isotope": "73Ge", "quadrupole_coupling_size_MHz": 52.9, "highest_NQR_line_MHz": 8.8}}}, "structure": {"cell": {"a": 4.61, "b": 6.207, "c": 13.74}, "sites": [["Mg", "4i", 0, 0, 0.1871], ["Au", "4g", 0, 0.2357, 0], ["Au", "4j", 0.5, 0, 0.3141], ["Au", "8l", 0, 0.2708, 0.3627], ["Ge", "2c", 0.5, 0.5, 0]], "relaxed_in": "r²SCAN", "starting_structure": "a calculated one from the Alexandria database"}, "ground_state": {"method": "r²SCAN", "program": "dft", "energy_above_hull_meV_per_atom": 67, "magnetic_order": "none"}, "notes_on_the_results": {"notes": ["At Au1, a coarser mesh of k-points changes the gradient by 9%.", "By Löwdin's projections in the DFT code, Au1's d orbitals hold 9.76 electrons, and dxy + dx²−y² − (dxz + dyz)/2 − dz² is −0.02, with z along the axis of Vzz; Au2's d orbitals hold 9.79 electrons, and dxy + dx²−y² − (dxz + dyz)/2 − dz² is +0.02, with z along the axis of Vzz; Au3's d orbitals hold 9.74 electrons, and dxy + dx²−y² − (dxz + dyz)/2 − dz² is −0.06, with z along the axis of Vzz. These counts move charge from anions to cations, so they compare only between sites with like neighbours, and to about 0.03 electron. A positive imbalance makes Vzz more positive, but uneven p orbitals, which aren't counted, often outweigh it.", "The gradient at Au1, Au2 and Au3 is less sure than the known error says. Those of linear gold(I) were 11 to 38% too small, and those of square-planar gold(III) up to 1.9 mm/s off, most of all where the measured one is near zero.", "At Mg and Ge, a coarser mesh of k-points may change the gradient by up to a quarter, or by 0.04 × 10²¹ V/m² where it is small.", "Where the asymmetry is near 1, Vzz's sign and axis say little."]}, "run_times": {"this_property": ["r²SCAN single point with electric field gradients (11 atoms, 960 k-points): 57 s on 4 vCPUs (Intel Xeon).", "r²SCAN single point with electric field gradients on a coarser k-mesh as a check (11 atoms, 480 k-points): 27 s on 4 vCPUs (Intel Xeon).", "r²SCAN single point (11 atoms, 480 k-points): 62 s on 4 vCPUs (AMD EPYC).", "Together these used 9.7 vCPU-minutes."]}}